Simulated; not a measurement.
{"what": "The passage of one Mn atom through monolayer h-BN with a four-atom hole (one N and its three neighbours) whose 6 rim atoms are replaced by O.", "series": ["Metals through monolayer h-BN with a four-atom hole (one N and its three neighbours) whose 6 rim atoms are replaced by O (the metal changes)", "Mn through openings in monolayer h-BN (the opening changes)"], "method": "Plane-wave PAW DFT in our DFT code, with a smooth cutoff about 540 eV, Gaussian smearing of 0.01 eV, a dipole correction and a search for lower electronic states at each minimum and top. Structures, and every value that names no other method, are from r²SCAN+rVV10 on Γ alone, at its own lattice constant. The values of HSE06+rVV10, rev-vdW-DF2, RPBE are single points at those structures, and not their own minima or saddles. HSE06's rVV10 has our DFT code's own fitted damping. RPBE has no dispersion. The periodic cell is neutral, with one guest, and the sheet free-standing, with no substrate, metal film or field. Energies are static, with no zero-point or thermal terms, and with collinear spin and no spin–orbit coupling.", "search": "The learned potential PET-MAD-S 1.6 proposed the structures: it dropped the atom on up to ten spots of each face (or of one, where they're alike) and put it at 16 random places in the sheet, all within 3.1 Å of the defect's middle. The minima and tops given here were then relaxed in r²SCAN+rVV10, with every atom free and the cell fixed, the tops by a climbing elastic band. The atom was also dropped into the widest channel, and straight over the potential's best landing, in r²SCAN+rVV10 itself. The path is the lowest over all those hops, which may be joined through copies by symmetry. Hops that looked far lower than the highest weren't climbed. No path was tried on which the atom stays behind in place of one of the sheet's, so a lower route may exist.", "lab_check": "The barriers are unchecked, as we found no measured one for a metal's passage through a known opening. Against related measurements, mostly on supported sheets or bulk crystals, r²SCAN+rVV10 missed two of our marks. Taking a top under the free atom's energy plus 0.3 eV as passable, it gave 4 of 5 reported outcomes (3 of them inferred with DFT's help), but not the only one that was blocked, Au at bilayer silica. For K on graphene it gave a binding 46% (0.46 eV) stronger, and a height just over 7% lower, than those on graphite, against marks of 25% and 7%. It met our marks on 6 bond lengths in graphene's holes (1.2% off on average; 4 are EXAFS fits of N-doped carbon powders) and on adatoms' sites and magnetism (5 of 6 right, but not Co's site).", "known_errors": "The search can miss a lower path or minimum. A second one, with other random starts and twice the effort, moved 5 of 58 random cases' barriers by over 0.1 eV: one down by 0.4 eV (53%), and four up by 8 to 14%. Another learned potential led DFT to a barrier over 0.1 eV lower in 2 of 27 (by 4 to 5%), and to such a deeper minimum in 1 of 28 (by 7% of its binding). Cells about twice as large moved 10 barriers by 0.05 eV on average (1.5% of their mean, but 45% of the smallest), and their binding energies by up to 7%, though the cases that depend most on the k-mesh weren't among them. In 4 cases VASP, on the same structures, differed by up to 0.02 eV in the barrier (at most 8%) and up to 0.13 eV in the binding energy (29% of that one).", "definitions": "A minimum counts if the guest has pulled none of the sheet's atoms from its place and lies within 3.9 Å of the defect's axis, or else only where no other was found. A landing is the lowest such one that an atom dropped from that side relaxed into, which can lie within the sheet, or at which the proposed paths stopped at over 0.5 Å from the middle on that side, if the way from there has the same top. A barrier is the path's top over that landing, so it leaves out the energy to get away again afterwards. The binding energy is the free atom's and the empty sheet's, less that of the deepest minimum that counts, which needn't lie on the path. A height is over the sheet's middle plane, as that lies about the atom. The solid metal is Mn started in its antiferromagnetic γ form, which in r²SCAN+rVV10 slides to bcc.", "empty_sheet": {"cell": "B33O6N29", "unstrained_lattice_constant_A": 2.499, "faces_are_alike": true, "widest_straight_channel_radius_to_the_nuclei_A": 2.56, "buckling_A": 0.01, "cell_moment_muB": {"r²SCAN+rVV10": 0.0, "HSE06+rVV10": 0.0, "rev-vdW-DF2": 0.0, "RPBE": 0.0}, "highest_filled_and_lowest_empty_level_from_the_upper_vacuum_eV": {"r²SCAN+rVV10": [-6.24, -0.85], "HSE06+rVV10": [-6.8, -1.04]}, "about": "This is the lowest form that was found from starts near the plain cut. One whose atoms have hopped to other sites could be lower.", "largest_move_as_the_opening_relaxed_A": 0.1}, "free_atom_moment_muB": {"r²SCAN+rVV10": 5.0, "HSE06+rVV10": 5.0, "rev-vdW-DF2": 5.0, "RPBE": 5.0}, "outcome": "There is no barrier to give, as no path gave a reliable top.", "energies": {"binding_energy_eV": {"r²SCAN+rVV10": 0.27, "HSE06+rVV10": 0.26, "rev-vdW-DF2": 0.23, "RPBE": -0.09}, "deepest_minimum_over_the_solid_metal_eV": {"r²SCAN+rVV10": 3.18}, "deepest_minimum_over_an_adatom_on_the_perfect_sheet_eV": {"r²SCAN+rVV10": -0.11, "HSE06+rVV10": -0.07, "rev-vdW-DF2": -0.06, "RPBE": 0.02}}, "agreement": {"binding_energy": "The 4 functionals span 0.36 eV (133% of r²SCAN+rVV10's value), and differ in sign."}, "landing_from_above": {"height_A": 2.24, "nearest_neighbours_A": {"O": [3.4, 3.4, 3.4, 3.41, 3.41, 3.42], "B": [3.68, 3.69, 3.7]}, "guest_hirshfeld_moment_muB": 5.01, "guest_bader_charge_e": 0.09, "largest_move_of_a_sheet_atom_A": 0.03, "cell_moment_muB": {"r²SCAN+rVV10": 5.0, "HSE06+rVV10": 5.0, "rev-vdW-DF2": 5.0, "RPBE": 5.0}, "highest_filled_and_lowest_empty_level_from_the_upper_vacuum_eV": {"r²SCAN+rVV10": [-3.7, -2.08], "HSE06+rVV10": [-3.92, -1.32]}}, "path": {"about": "From above to below, in r²SCAN+rVV10. Energies count from the landing from above, and the images' include the smearing's entropy.", "steps": [{"minimum_eV": 0.0, "height_A": 2.24, "nearest_neighbours_A": {"O": [3.4, 3.4, 3.4, 3.41, 3.41, 3.42], "B": [3.68, 3.69, 3.7]}}, {"hop": "its band gave no reliable top"}, {"minimum_eV": 0.0, "height_A": -2.24, "nearest_neighbours_A": {"O": [3.4, 3.4, 3.4, 3.41, 3.41, 3.42], "B": [3.68, 3.69, 3.7]}}], "crosses_this_far_from_the_axis_A": 0.0}, "structures": {"about": "Cartesian positions in Å, from r²SCAN+rVV10, of the guest and of 24 of the sheet's atoms about its way.", "cell": [[14.996, 0.0, 0.0], [-7.498, 12.987, 0.0], [0.0, 0.0, 14.0]], "empty": ["B -2.44 2.88 0.00", "O -1.20 2.26 0.00", "B 1.28 -3.55 0.00", "N 2.50 -4.32 0.00", "O 1.35 -2.17 0.00", "O 2.56 -0.09 0.00", "B 0.00 2.93 0.00", "O 1.20 2.26 0.00", "N 0.00 4.36 0.00", "B 2.53 -1.46 0.00", "N 3.78 -2.18 0.00", "B 3.71 0.67 0.00", "N 4.99 -0.01 0.00", "B 2.44 2.88 0.00", "N 3.68 2.13 0.00", "N 2.49 4.33 0.00", "N -3.78 -2.18 0.00", "B -3.71 0.67 0.00", "O -2.56 -0.09 0.00", "N -3.68 2.13 0.00", "B -1.28 -3.55 0.00", "N 0.00 -4.25 0.00", "B -2.53 -1.46 0.00", "O -1.35 -2.17 0.00"], "landing_from_above": ["Mn 0.01 0.00 2.23", "B -2.44 2.88 -0.01", "O -1.20 2.26 -0.03", "B 1.28 -3.55 -0.01", "N 2.50 -4.32 0.00", "O 1.35 -2.17 -0.02", "O 2.55 -0.09 -0.02", "B 0.00 2.93 -0.02", "O 1.20 2.26 -0.03", "N 0.00 4.36 -0.01", "B 2.54 -1.47 -0.02", "N 3.78 -2.18 0.00", "B 3.71 0.67 -0.01", "N 4.99 -0.01 0.00", "B 2.44 2.88 -0.01", "N 3.68 2.13 -0.01", "N 2.49 4.33 0.00", "N -3.78 -2.18 0.00", "B -3.71 0.67 -0.01", "O -2.55 -0.09 -0.02", "N -3.68 2.13 -0.01", "B -1.28 -3.55 -0.01", "N 0.00 -4.25 -0.01", "B -2.54 -1.47 -0.02", "O -1.35 -2.17 -0.02"]}, "run_times": ["relaxation with r²SCAN+rVV10 in our DFT code (2 atoms): 4 s on 8 vCPUs (AMD EPYC).", "starting structures, relaxed by the learned potential PET-MAD-S 1.6 (68 atoms): 58 s on 4 vCPUs (AMD EPYC).", "r²SCAN+rVV10 relaxations in our DFT code, with searches for lower electronic states, 9 runs (68 to 69 atoms): 30 to 349 s each on 16 vCPUs (AMD EPYC, Intel Xeon).", "a search for resting places and paths, by the learned potential PET-MAD-S 1.6 (69 atoms): 102 s on 8 vCPUs (AMD EPYC).", "r²SCAN+rVV10 climbing elastic band in our DFT code, with a search for lower electronic states at its top, 2 runs (69 atoms): 5,626 to 13,617 s each on 16 vCPUs (Intel Xeon).", "single points in our DFT code, with searches for lower electronic states, by r²SCAN+rVV10, rev-vdW-DF2, RPBE, 3 runs (1 to 69 atoms): 61 to 266 s each on 16 vCPUs (AMD EPYC, Intel Xeon).", "HSE06+rVV10 single point in our DFT code, started from r²SCAN+rVV10's, with searches for lower electronic states, 2 runs (68 to 69 atoms): 20 to 26 s each on one H100.", "HSE06+rVV10 single point in our DFT code, started from r²SCAN+rVV10's, with searches for lower electronic states (1 atoms): 23 s on one H200.", "r²SCAN+rVV10 relaxation of the solid metal in our DFT code (2 atoms): 43 s on 8 vCPUs (AMD EPYC)."]}